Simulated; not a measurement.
{"formula": "Hf2ZrPd4Sb4", "space_group": "I-42m", "property": "Seebeck coefficient against doping and temperature", "of": {"carriers": "holes"}, "method": {"name": "Boltzmann equation at a constant relaxation time, on r²SCAN's bands with spin–orbit coupling", "program": "The DFT code and BoltzTraP2 26.3.1", "known_error": "In our tests on 18 doped crystals with gaps under 1 eV in r²SCAN, it missed 76 measured coefficients by 24 μV/K in the median, and nine in ten by under 100."}, "notes": ["BoltzTraP2 interpolated the bands from 282 k-points that symmetry leaves distinct, and misses further points near the edges by about 1 meV.", "In an intermetallic compound of a transition metal, HSE06 can make the gap far too wide.", "Each mass is that of one parabolic band with as many holes and the same conductivity or Seebeck coefficient. Those are of the holes alone, and count the undoped crystal's own among them.", "The values without an axis are for grains of all orientations side by side.", "While one sign of carrier conducts, the coefficient depends on how the relaxation time changes with energy, and not on its length. The second set of values has scattering in proportion to the density of states, which in doped crystals missed measurements by more, nearly always falling short, and sometimes had the wrong sign.", "The highest power factor is sought among the dopings of 10¹⁷ to 10²¹ per cm³ that give the coefficient the carriers' own sign, and leave the Fermi level within 0.5 eV of the gap.", "Doping only moves the Fermi level in the static crystal's bands, which is crude at 10²¹ per cm³. Phonon drag and polarons are left out, and whether the crystal can be so doped or so heated isn't calculated."], "caution": "Some of these results are doubtful; see the notes after them.", "values": {"net_doping_per_cm3": [1e+18, 1e+19, 1e+20, 1e+21], "seebeck_coefficient_microvolt_per_K": {"300 K": [582, 388, 213, 70], "600 K": [685, 494, 299, 120], "900 K": [161, 495, 343, 153]}, "seebeck_coefficient_with_scattering_by_density_of_states_microvolt_per_K": {"300 K": [454, 264, 123, 43], "600 K": [595, 405, 222, 77], "900 K": [121, 427, 278, 106]}, "seebeck_coefficient_by_axis_microvolt_per_K": {"a": {"300 K": [591, 396, 221, 69], "600 K": [689, 497, 301, 117], "900 K": [213, 500, 341, 149]}, "c": {"300 K": [564, 369, 195, 72], "600 K": [675, 487, 294, 128], "900 K": [58, 483, 348, 165]}}, "conductivity_over_relaxation_time_1e18_per_ohm_m_s": {"300 K": [0.036, 0.36, 3.6, 36], "600 K": [0.036, 0.35, 3.5, 33], "900 K": [0.12, 0.35, 3.2, 30]}, "conductivity_over_relaxation_time_by_axis_1e18_per_ohm_m_s": {"a": {"300 K": [0.037, 0.37, 3.8, 40], "600 K": [0.038, 0.38, 3.8, 36], "900 K": [0.13, 0.37, 3.4, 32]}, "c": {"300 K": [0.035, 0.35, 3.3, 29], "600 K": [0.031, 0.31, 3.0, 28], "900 K": [0.12, 0.3, 2.8, 26]}}, "undoped_seebeck_coefficient_microvolt_per_K": {"600 K": 46, "900 K": 9}, "undoped_seebeck_coefficient_with_scattering_by_density_of_states_microvolt_per_K": {"600 K": 2, "900 K": -15}, "undoped_seebeck_coefficient_by_axis_microvolt_per_K": {"a": {"600 K": 151, "900 K": 65}, "c": {"600 K": -141, "900 K": -96}}, "undoped_conductivity_over_relaxation_time_1e18_per_ohm_m_s": {"600 K": 0.0042, "900 K": 0.12}, "undoped_conductivity_over_relaxation_time_by_axis_1e18_per_ohm_m_s": {"a": {"600 K": 0.004, "900 K": 0.12}, "c": {"600 K": 0.0045, "900 K": 0.12}}, "undoped_carriers_of_each_sign_per_cm3": {"600 K": 6.2e+16, "900 K": 1.9e+18}, "fermi_level_below_the_valence_band_top_eV": {"300 K": [-0.09, -0.03, 0.04, 0.17], "600 K": [-0.26, -0.14, -0.02, 0.16], "900 K": [-0.39, -0.27, -0.09, 0.13]}, "conductivity_mass_in_electron_masses": {"300 K": [0.78, 0.78, 0.78, 0.79], "600 K": [0.8, 0.8, 0.8, 0.85], "900 K": [0.87, 0.87, 0.88, 0.95]}, "seebeck_mass_in_electron_masses": {"300 K": [2.0, 2.0, 2.3, 2.4], "600 K": [2.3, 2.3, 2.4, 2.3], "900 K": [2.2, 2.2, 2.2, 2.1]}, "highest_power_factor_over_relaxation_time_1e10_W_per_m_K2_s": {"300 K": 22, "600 K": 51, "900 K": 71}, "doping_at_that_power_factor_per_cm3": {"300 K": 4e+20, "600 K": 6e+20, "900 K": 8e+20}, "seebeck_coefficient_at_that_power_factor_microvolt_per_K": {"300 K": 125, "600 K": 156, "900 K": 172}, "gap_of_these_bands_eV": 0.81}, "structure": {"cell": {"a": 6.336, "c": 12.452}, "sites": [["Hf", "4d", 0, 0.5, 0.25], ["Zr", "2a", 0, 0, 0], ["Pd", "8i", 0.2407, 0.2407, 0.13], ["Sb", "4c", 0, 0.5, 0], ["Sb", "4e", 0, 0, 0.2606]], "relaxed_in": "r²SCAN", "starting_structure": "a calculated one from the Open Quantum Materials Database"}, "ground_state": {"method": "r²SCAN", "program": "dft", "energy_above_hull_meV_per_atom": 0, "magnetic_order": "none"}, "notes_on_the_results": {"notes": ["The undoped crystal's own electrons and holes change the coefficient by 10 μV/K or more up to 10¹⁹ per cm³ at 900 K, and the second set's often at heavier doping and lower temperature too. Those values hang on the gap, and on giving electrons and holes the same relaxation time. HSE06 gives these bands a gap of 0.93 eV.", "The bands have a gap of 0.81 eV, against a gap of 0.82 eV without spin–orbit coupling.", "Within 0.3 eV of their top, the valence bands have maxima at Γ (one valley), at Γ (one valley, 0.03 eV lower), at the zone-boundary point k = (0.5, 0.5, 0) (one valley, 0.07 eV lower) and at Γ (one valley, 0.11 eV lower). Here k is in the reciprocal axes of the conventional cell. Valleys with a barrier of under 15 meV between them count as one.", "The undoped values hang on the gap, and the coefficient above all on the assumption that electrons and holes have the same relaxation time. At 900 K the two sets disagree even in its sign, so the bands alone don't settle it. At 600 K they hold only for a perfect crystal, since a real one's defects can outnumber so few carriers. At 300 K the gap is too wide for the sums to give them.", "The remaining notes are on the crystal's structure and ground state.", "Without spin–orbit coupling, a narrow gap in r²SCAN of a compound of Sb, Te, Hg or Tl can be too wide as well as too narrow."]}, "run_times": {"this_property": ["r²SCAN+SOC single point with band energies, 3 runs (11 atoms, 75 k-points): from 23 s (bands at 20 k-points) to 78 s (bands at 118 k-points) on 16 vCPUs (AMD EPYC), summing to 2.9 min.", "BoltzTraP2, band interpolation and Boltzmann transport (11 atoms, 24 bands, 282 irreducible k-points): 8 s on 4 vCPUs (Intel Xeon).", "BoltzTraP2, band interpolation and search for valleys (11 atoms, 24 bands, 282 irreducible k-points): 4 s on 4 vCPUs (Intel Xeon).", "Together these used 47 vCPU-minutes."]}}